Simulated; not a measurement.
{"formula": "Ag(C8H6ON4S)(PF6)", "space_group": "Cm", "property": "piezoelectric response", "method": {"name": "r²SCAN+rVV10, from the Berry phases and stresses of strained cells, the Born charges and the vibrations at Γ, at 0 K, with the response to a field in r²SCAN", "program": "dft", "known_error": "In our tests of r²SCAN on three crystals like wurtzite, d₃₃ was 2 to 20% from the measured one, and a soft crystal's coefficients, or those whose electrons' and atoms' parts largely cancel, can be much further off."}, "notes": ["The remaining notes are on the crystal's structure and ground state.", "r²SCAN+rVV10 puts Cu's and Ag's filled d levels too high, so such a compound's gap is typically 0.6 to 1.1 eV too narrow, and can close."], "caution": "Some of these results are doubtful; see the notes after them.", "structure": {"cell": {"a": 10.909, "b": 10.077, "c": 5.78, "beta": 112.08}, "sites": [["Ag", "2a", 0.0039, 0, 0.0064], ["C", "4b", 0.1437, 0.289, 0.1065], ["C", "4b", 0.1743, 0.177, 0.7881], ["C", "4b", 0.251, 0.368, 0.1247], ["C", "4b", 0.2838, 0.2548, 0.8152], ["P", "2a", 0.4256, 0, 0.4428], ["O", "2a", 0.9599, 0, 0.418], ["N", "4b", 0.1065, 0.1915, 0.9366], ["N", "4b", 0.3223, 0.3498, 0.9866], ["H", "4b", 0.0879, 0.3028, 0.2255], ["H", "4b", 0.1406, 0.1018, 0.645], ["H", "4b", 0.3422, 0.2385, 0.7019], ["S", "2a", 0.814, 0, 0.3579], ["F", "2a", 0.2691, 0, 0.3987], ["F", "2a", 0.3885, 0, 0.1462], ["F", "2a", 0.4623, 0, 0.7394], ["F", "2a", 0.5818, 0, 0.4892], ["F", "4b", 0.4262, 0.161, 0.4415]], "relaxed_in": "r²SCAN+rVV10", "starting_structure": "a measured one from the Crystallography Open Database"}, "values": {"largest_longitudinal_e_C_per_m2": null, "largest_longitudinal_d_pC_per_N": null, "largest_shear_d_pC_per_N": null, "size_of_hydrostatic_d_pC_per_N": null, "largest_longitudinal_g_mV_m_per_N": null, "largest_thickness_coupling_k2_percent": null, "largest_shear_thickness_coupling_k2_percent": null, "largest_clamped_film_e31f_C_per_m2": null, "largest_harvesting_figure_GPa": null, "e_C_per_m2": null, "d_pC_per_N": null}, "ground_state": {"method": "r²SCAN+rVV10", "program": "dft", "energy_above_hull_meV_per_atom": 268, "magnetic_order": "none"}, "notes_on_the_results": {"notes": ["No reliable coefficients were found. The lowest vibration at Γ has a frequency of 9i cm⁻¹, which is within its error of zero, so the calculation can't tell whether the crystal would distort. That vibration's kinetic energy is 52% F, 18% C and 11% N.", "The remaining notes are on the crystal's structure and ground state.", "Its volume ends 7% smaller than in the measured structure from which it began. The calculation leaves out thermal and zero-point expansion."]}, "run_times": {"this_property": ["r²SCAN+rVV10 finite-difference Γ-point phonons with their ground state (28 atoms, 81 k-points): 9.8 min on 16 vCPUs (AMD EPYC).", "r²SCAN DFPT permittivity and Born charges with their ground state (28 atoms, 81 k-points, further k-points of its own for the field's response): 48 s on 16 vCPUs (AMD EPYC).", "Together these used 2.8 vCPU-hours."]}}